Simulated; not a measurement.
{"formula": "Nb5AlP2", "space_group": "I4/mcm", "property": "phonon-limited electrical resistivity", "method": {"name": "Harmonic phonons and their coupling to the electrons by linear response in r²SCAN, without spin–orbit coupling, and then the Boltzmann equation, whose result our own script scales to the converged plasma energy", "program": "dft", "known_error": "In our tests it gave 0.35 to 1.6 times the measured resistivities of 37 compounds, and typically 0.85 times."}, "notes": ["The mesh of phonons stands for a supercell 12 Å wide. The electrons' smearing of 0.4 eV, with which the phonons were calculated, can hide a weak charge-density wave. For the sums over the Fermi surface, the phonons and their coupling were interpolated onto a much denser mesh.", "The resistivity that is given without an axis is the inverse of the conductivity's mean over directions, the mean free path is a mean too, and the plasma energy a root mean square.", "In our tests on 20 superconductors, λ in r²SCAN was typically 1.5 times the value inferred from experiment."], "caution": "Some of these results are doubtful; see the notes after them.", "structure": {"cell": {"a": 6.629, "c": 11.722}, "sites": [["Nb", "4c", 0, 0, 0], ["Nb", "16l", 0.1591, 0.6591, 0.1434], ["Al", "4a", 0, 0, 0.25], ["P", "8h", 0.3624, 0.8624, 0]], "relaxed_in": "r²SCAN", "starting_structure": "a guess, made by putting other elements into another crystal's structure, and relaxing or resizing it with learned potentials"}, "values": {"resistivity_300K_microohm_cm": 34, "resistivity_by_axis_300K_microohm_cm": {"a": 37, "c": 29}, "resistivity_rise_300K_percent_per_K": 0.38, "resistivity_77K_microohm_cm": 4.0, "resistivity_of_8nm_wire_along_best_of_three_axes_300K_microohm_cm": 45, "current_weighted_mean_free_path_300K_nm": 4.8, "drude_lifetime_300K_fs": 9.0, "electronic_thermal_conductivity_by_wiedemann_franz_300K_W_per_m_K": 22, "plasma_energy_eV": 4.0, "plasma_energy_by_axis_eV": {"a": 3.9, "c": 4.3}, "root_mean_square_fermi_speed_1e6_m_per_s": 0.46, "states_of_both_spins_at_fermi_level_per_eV_per_atom": 0.47, "electron_phonon_coupling_lambda": 0.5, "transport_electron_phonon_coupling": 0.49, "phonon_energy_below_which_half_of_the_transport_coupling_lies_meV": 22, "phonon_energy_below_which_half_of_the_resistivity_at_77K_lies_meV": 20}, "ground_state": {"method": "r²SCAN", "program": "dft", "energy_above_hull_meV_per_atom": 17, "magnetic_order": "none"}, "notes_on_the_results": {"notes": ["In μΩ cm, the resistivity is 1207 times the transport coupling, λ_tr, over the square of the plasma energy in eV, times 0.93 for how fully 300 K excites the phonons, and times 0.99 for the rest: the current favours the states that scatter least, and the bands change within kT of the Fermi level. The rise with temperature and the value at 77 K are by Ziman's formula, which at 77 K lay 10 to 80% above the full Boltzmann equation in our tests.", "The wire is a square one along c, the best of three directions at right angles, whose walls scatter every electron diffusely. Wires in other directions may differ: in our two tests on cubic metals, they gave up to 7% more in NiAl, and about twice as much in ReO₃.", "The mean free path isn't scaled to the converged plasma energy, and its convergence with the mesh for the Fermi surface wasn't checked. With an eighth of the points on the mesh for the Fermi surface, the resistivity comes out within 1%, and the wire's differs by under 1%. The full mesh's density of states is within 3% of the converged one. The phonons' own mesh wasn't refined. The phonons were calculated directly at none of the wavevectors that would double the primitive cell, so an instability there could be missed."]}, "run_times": {"this_property": ["r²SCAN single point (16 atoms, 32 k-points): 4 s on 4 vCPUs (Intel Xeon).", "r²SCAN single point (16 atoms, 432 k-points): 8 s on 16 vCPUs (Intel Xeon).", "r²SCAN relaxation (16 atoms, 144 k-points, 3 steps): 6 s on 16 vCPUs (Intel Xeon).", "r²SCAN DFPT electron–phonon coupling with its ground state, Boltzmann resistivity and Eliashberg equations (16 atoms, 243 k-points, 9-point q-mesh, 4,608-point fine k- and q-mesh): 1.8 h on 60 vCPUs (Intel Xeon).", "Together these used 109 vCPU-hours."]}}